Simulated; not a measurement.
{"material": "amorphous ZrO₂ on GaN", "family": "amorphous insulators on GaN and silicon carbide", "design": {"channel": "GaN", "host": "Zr", "guest": null, "share": 0.3, "nitrogen": 0}, "what": "one periodic stack of amorphous ZrO₂ and GaN(0001), with two interfaces", "formula": "Ga120Zr35H18N120O79", "method": "Quenched from the melt with the learned potential PET-MAD, and partly relaxed in r²SCAN with the channel's inner planes held. The barriers use this stack's line-up, HSE06 edges for the channel, and dielectric-dependent PBE0 edges for the vibrating glass. The channel is two mirrored halves, whose backs are capped with hydrogen and face each other across a gap.", "check_against_measurements": {"summary": "Barriers for holes were compared with 18 photoemission values from three groups, mostly of simple oxides on GaN. A change of insulator within one group's values was 0.63 eV off, against 1.03 eV for predicting no change, but among the metal oxides alone it was hardly better than predicting no change. Barriers for electrons failed the same check (1.6 eV off, no better than no change), and oxynitrides, the interface's own dipole and the other properties are unchecked.", "properties": {"barrier for holes": {"bar": "missed, with an error in a change of 0.63 eV, where 0.5 was allowed and predicting no change gives 1.03", "least_change_taken_as_resolved": "0.65 eV"}}, "failed": {"barrier for electrons": "an error in a change of 1.63 eV, against a bar of 0.50 and 1.60 for predicting no change"}}, "known_limit": "Against 12 measured cases on GaN and SiC, ten of this method's conduction edges were within about 0.8 eV, as often high as low. MgO's was about 3 eV too low, and that of an oxide of Al and Ti 1.5 eV too high. So a change in the barrier for electrons between insulators was no better than predicting none.", "caveats": ["By our own rule, a cell is partly crystallised if its cations' strongest Bragg peak is over half a perfect crystal's. Glassy ones have 0.15 to 0.4 of it, and some lie between.", "The hybrid's gaps of these glasses can miss those of real films by about 2 eV either way. Silica's is 9.9 eV against a measured 8.9 (Afanas'ev and Stesmans, 2000), and MgO's barriers on GaN are 2.3 eV for holes and 0.1 for electrons, against a measured 1.2 and 2.8 (Supardan and colleagues, 2019)."], "against_photoemission": "In this design's mean, the insulator's conduction edge over the channel's valence edge is 0.40 eV below one group's measured value, and the barrier for holes is 0.75 eV above one group's measured value.", "quench_ps": 13.8, "partly_crystallised": false, "strongest_bragg_peak_of_the_cations": 0.369, "barriers_ev": {"electrons": 1.169, "holes": 1.124}, "r2scan_gap_at_one_k_point_ev": 2.359, "largest_force_left_ev_angstrom": 0.084, "structure_from_learned_potential": {"lattice_angstrom": [[9.567, 5.524, 0.0], [-9.567, 5.524, 0.0], [0.0, 0.0, 44.447]], "sites_fractional": [["Ga", 0.0013, 0.4994, 0.6309], ["Ga", 0.1684, 0.8348, 0.6317], ["Ga", 0.003, 0.0044, 0.6303], ["Ga", 0.1699, 0.3368, 0.6306], ["Ga", 0.3355, 0.6695, 0.6316], ["Ga", 0.3344, 0.1668, 0.6313], ["Ga", 0.5023, 0.5016, 0.6303], ["Ga", 0.6676, 0.8339, 0.6322], ["Ga", 0.5018, 0.0026, 0.6328], ["Ga", 0.6663, 0.3334, 0.6306], ["Ga", 0.835, 0.6663, 0.629], ["Ga", 0.8351, 0.1681, 0.63], ["N", 0.1677, 0.6682, 0.6176], ["N", 0.3349, 0.9997, 0.6175], ["N", 0.1698, 0.1698, 0.6164], ["N", 0.3355, 0.5041, 0.6165], ["N", 0.5015, 0.8366, 0.6174], ["N", 0.5003, 0.3338, 0.6167], ["N", 0.6698, 0.6698, 0.6165], ["N", 0.8342, 0.9991, 0.6168], ["N", 0.6657, 0.1671, 0.6168], ["N", 0.8341, 0.4981, 0.6163], ["N", 0.0034, 0.8361, 0.6167], ["N", 0.002, 0.3342, 0.6164], ["Ga", 0.167, 0.667, 0.5732], ["Ga", 0.3339, 0.9999, 0.5733], ["Ga", 0.1673, 0.1672, 0.5727], ["Ga", 0.3336, 0.5007, 0.5728], ["Ga", 0.5004, 0.8341, 0.5734], ["Ga", 0.5, 0.3334, 0.5728], ["Ga", 0.6669, 0.6676, 0.5727], ["Ga", 0.8331, 0.9993, 0.5729], ["Ga", 0.666, 0.1663, 0.573], ["Ga", 0.8333, 0.4992, 0.5726], ["Ga", 0.0009, 0.834, 0.5728], ["Ga", 0.0003, 0.3333, 0.5727], ["N", 0.0, 0.5, 0.5584], ["N", 0.1667, 0.8333, 0.5584], ["N", 0.0, 0.0, 0.5584], ["N", 0.1667, 0.3333, 0.5584], ["N", 0.3333, 0.6667, 0.5584], ["N", 0.3333, 0.1667, 0.5584], ["N", 0.5, 0.5, 0.5584], ["N", 0.6667, 0.8333, 0.5584], ["N", 0.5, 0.0, 0.5584], ["N", 0.6667, 0.3333, 0.5584], ["N", 0.8333, 0.6667, 0.5584], ["N", 0.8333, 0.1667, 0.5584], ["Ga", 0.0, 0.5, 0.5144], ["Ga", 0.1667, 0.8333, 0.5144], ["Ga", 0.0, 0.0, 0.5144], ["Ga", 0.1667, 0.3333, 0.5144], ["Ga", 0.3333, 0.6667, 0.5144], ["Ga", 0.3333, 0.1667, 0.5144], ["Ga", 0.5, 0.5, 0.5144], ["Ga", 0.6667, 0.8333, 0.5144], ["Ga", 0.5, 0.0, 0.5144], ["Ga", 0.6667, 0.3333, 0.5144], ["Ga", 0.8333, 0.6667, 0.5144], ["Ga", 0.8333, 0.1667, 0.5144], ["N", 0.1667, 0.6667, 0.5], ["N", 0.3333, 1.0, 0.5], ["N", 0.1667, 0.1667, 0.5], ["N", 0.3333, 0.5, 0.5], ["N", 0.5, 0.8333, 0.5], ["N", 0.5, 0.3333, 0.5], ["N", 0.6667, 0.6667, 0.5], ["N", 0.8333, 1.0, 0.5], ["N", 0.6667, 0.1667, 0.5], ["N", 0.8333, 0.5, 0.5], ["N", 0.0, 0.8333, 0.5], ["N", 1.0, 0.3333, 0.5], ["Ga", 0.1667, 0.6667, 0.456], ["Ga", 0.3333, 1.0, 0.456], ["Ga", 0.1667, 0.1667, 0.456], ["Ga", 0.3333, 0.5, 0.456], ["Ga", 0.5, 0.8333, 0.456], ["Ga", 0.5, 0.3333, 0.456], ["Ga", 0.6667, 0.6667, 0.456], ["Ga", 0.8333, 1.0, 0.456], ["Ga", 0.6667, 0.1667, 0.456], ["Ga", 0.8333, 0.5, 0.456], ["Ga", 0.0, 0.8333, 0.456], ["Ga", 1.0, 0.3333, 0.456], ["N", 0.0, 0.5, 0.4416], ["N", 0.1667, 0.8333, 0.4416], ["N", 0.0, 0.0, 0.4416], ["N", 0.1667, 0.3333, 0.4416], ["N", 0.3333, 0.6667, 0.4416], ["N", 0.3333, 0.1667, 0.4416], ["N", 0.5, 0.5, 0.4416], ["N", 0.6667, 0.8333, 0.4416], ["N", 0.5, 0.0, 0.4416], ["N", 0.6667, 0.3333, 0.4416], ["N", 0.8333, 0.6667, 0.4416], ["N", 0.8333, 0.1667, 0.4416], ["Ga", 0.0, 0.5, 0.3975], ["Ga", 0.1667, 0.8333, 0.3975], ["Ga", 0.0, 0.0, 0.3975], ["Ga", 0.1667, 0.3333, 0.3975], ["Ga", 0.3333, 0.6667, 0.3975], ["Ga", 0.3333, 0.1667, 0.3975], ["Ga", 0.5, 0.5, 0.3975], ["Ga", 0.6667, 0.8333, 0.3975], ["Ga", 0.5, 0.0, 0.3975], ["Ga", 0.6667, 0.3333, 0.3975], ["Ga", 0.8333, 0.6667, 0.3975], ["Ga", 0.8333, 0.1667, 0.3975], ["N", 0.1667, 0.6667, 0.3831], ["N", 0.3333, 1.0, 0.3831], ["N", 0.1667, 0.1667, 0.3831], ["N", 0.3333, 0.5, 0.3831], ["N", 0.5, 0.8333, 0.3831], ["N", 0.5, 0.3333, 0.3831], ["N", 0.6667, 0.6667, 0.3831], ["N", 0.8333, 1.0, 0.3831], ["N", 0.6667, 0.1667, 0.3831], ["N", 0.8333, 0.5, 0.3831], ["N", 0.0, 0.8333, 0.3831], ["N", 1.0, 0.3333, 0.3831], ["H", 0.3333, 1.0, 0.3602], ["H", 0.1667, 0.1667, 0.3602], ["H", 0.3333, 0.5, 0.3602], ["H", 0.5, 0.8333, 0.3602], ["H", 0.6667, 0.6667, 0.3602], ["H", 0.6667, 0.1667, 0.3602], ["H", 0.8333, 0.5, 0.3602], ["H", 0.0, 0.8333, 0.3602], ["H", 1.0, 0.3333, 0.3602], ["Ga", 0.9982, 0.4983, 0.9979], ["Ga", 0.1616, 0.8298, 0.0003], ["Ga", 0.9993, 0.0024, 0.9999], ["Ga", 0.167, 0.3347, 0.0005], ["Ga", 0.3305, 0.6667, 0.0009], ["Ga", 0.3307, 0.1653, 0.9999], ["Ga", 0.496, 0.4971, 0.0007], ["Ga", 0.6631, 0.8307, 0.001], ["Ga", 0.4987, 0.998, 0.0008], ["Ga", 0.6642, 0.3313, 0.9982], ["Ga", 0.8315, 0.6689, 0.9998], ["Ga", 0.8362, 0.1666, 0.9999], ["N", 0.1619, 0.6631, 0.0144], ["N", 0.3305, 0.9977, 0.0138], ["N", 0.1649, 0.1674, 0.0148], ["N", 0.3319, 0.501, 0.0151], ["N", 0.4983, 0.8327, 0.0152], ["N", 0.4996, 0.3321, 0.0141], ["N", 0.6638, 0.6633, 0.0145], ["N", 0.8296, 0.9986, 0.0146], ["N", 0.6669, 0.1656, 0.0138], ["N", 0.8318, 0.4997, 0.0127], ["N", 0.9986, 0.8346, 0.0145], ["N", 0.9997, 0.3347, 0.014], ["Ga", 0.1657, 0.6657, 0.0582], ["Ga", 0.3329, 0.9997, 0.0581], ["Ga", 0.1664, 0.1667, 0.0584], ["Ga", 0.3333, 0.5002, 0.0587], ["Ga", 0.5, 0.8333, 0.0588], ["Ga", 0.5005, 0.3332, 0.0581], ["Ga", 0.6665, 0.666, 0.0585], ["Ga", 0.8329, 0.0, 0.0584], ["Ga", 0.667, 0.1668, 0.0579], ["Ga", 0.8334, 0.4998, 0.0574], ["Ga", 0.9999, 0.8337, 0.0583], ["Ga", 0.0001, 0.334, 0.0581], ["N", 0.0, 0.5, 0.0728], ["N", 0.1667, 0.8333, 0.0728], ["N", 0.0, 0.0, 0.0728], ["N", 0.1667, 0.3333, 0.0728], ["N", 0.3333, 0.6667, 0.0728], ["N", 0.3333, 0.1667, 0.0728], ["N", 0.5, 0.5, 0.0728], ["N", 0.6667, 0.8333, 0.0728], ["N", 0.5, 0.0, 0.0728], ["N", 0.6667, 0.3333, 0.0728], ["N", 0.8333, 0.6667, 0.0728], ["N", 0.8333, 0.1667, 0.0728], ["Ga", 0.0, 0.5, 0.1169], ["Ga", 0.1667, 0.8333, 0.1169], ["Ga", 0.0, 0.0, 0.1169], ["Ga", 0.1667, 0.3333, 0.1169], ["Ga", 0.3333, 0.6667, 0.1169], ["Ga", 0.3333, 0.1667, 0.1169], ["Ga", 0.5, 0.5, 0.1169], ["Ga", 0.6667, 0.8333, 0.1169], ["Ga", 0.5, 0.0, 0.1169], ["Ga", 0.6667, 0.3333, 0.1169], ["Ga", 0.8333, 0.6667, 0.1169], ["Ga", 0.8333, 0.1667, 0.1169], ["N", 0.1667, 0.6667, 0.1313], ["N", 0.3333, 1.0, 0.1313], ["N", 0.1667, 0.1667, 0.1313], ["N", 0.3333, 0.5, 0.1313], ["N", 0.5, 0.8333, 0.1313], ["N", 0.5, 0.3333, 0.1313], ["N", 0.6667, 0.6667, 0.1313], ["N", 0.8333, 1.0, 0.1313], ["N", 0.6667, 0.1667, 0.1313], ["N", 0.8333, 0.5, 0.1313], ["N", 0.0, 0.8333, 0.1313], ["N", 1.0, 0.3333, 0.1313], ["Ga", 0.1667, 0.6667, 0.1753], ["Ga", 0.3333, 1.0, 0.1753], ["Ga", 0.1667, 0.1667, 0.1753], ["Ga", 0.3333, 0.5, 0.1753], ["Ga", 0.5, 0.8333, 0.1753], ["Ga", 0.5, 0.3333, 0.1753], ["Ga", 0.6667, 0.6667, 0.1753], ["Ga", 0.8333, 1.0, 0.1753], ["Ga", 0.6667, 0.1667, 0.1753], ["Ga", 0.8333, 0.5, 0.1753], ["Ga", 0.0, 0.8333, 0.1753], ["Ga", 1.0, 0.3333, 0.1753], ["N", 0.0, 0.5, 0.1897], ["N", 0.1667, 0.8333, 0.1897], ["N", 0.0, 0.0, 0.1897], ["N", 0.1667, 0.3333, 0.1897], ["N", 0.3333, 0.6667, 0.1897], ["N", 0.3333, 0.1667, 0.1897], ["N", 0.5, 0.5, 0.1897], ["N", 0.6667, 0.8333, 0.1897], ["N", 0.5, 0.0, 0.1897], ["N", 0.6667, 0.3333, 0.1897], ["N", 0.8333, 0.6667, 0.1897], ["N", 0.8333, 0.1667, 0.1897], ["Ga", 0.0, 0.5, 0.2337], ["Ga", 0.1667, 0.8333, 0.2337], ["Ga", 0.0, 0.0, 0.2337], ["Ga", 0.1667, 0.3333, 0.2337], ["Ga", 0.3333, 0.6667, 0.2337], ["Ga", 0.3333, 0.1667, 0.2337], ["Ga", 0.5, 0.5, 0.2337], ["Ga", 0.6667, 0.8333, 0.2337], ["Ga", 0.5, 0.0, 0.2337], ["Ga", 0.6667, 0.3333, 0.2337], ["Ga", 0.8333, 0.6667, 0.2337], ["Ga", 0.8333, 0.1667, 0.2337], ["N", 0.1667, 0.6667, 0.2481], ["N", 0.3333, 1.0, 0.2481], ["N", 0.1667, 0.1667, 0.2481], ["N", 0.3333, 0.5, 0.2481], ["N", 0.5, 0.8333, 0.2481], ["N", 0.5, 0.3333, 0.2481], ["N", 0.6667, 0.6667, 0.2481], ["N", 0.8333, 1.0, 0.2481], ["N", 0.6667, 0.1667, 0.2481], ["N", 0.8333, 0.5, 0.2481], ["N", 0.0, 0.8333, 0.2481], ["N", 1.0, 0.3333, 0.2481], ["H", 0.3333, 1.0, 0.2711], ["H", 0.1667, 0.1667, 0.2711], ["H", 0.3333, 0.5, 0.2711], ["H", 0.5, 0.8333, 0.2711], ["H", 0.6667, 0.6667, 0.2711], ["H", 0.6667, 0.1667, 0.2711], ["H", 0.8333, 0.5, 0.2711], ["H", 0.0, 0.8333, 0.2711], ["H", 1.0, 0.3333, 0.2711], ["O", 0.0245, 0.0071, 0.672], ["O", 0.0522, 0.2165, 0.8307], ["Zr", 0.1092, 0.4501, 0.7061], ["O", 0.6577, 0.3067, 0.9572], ["O", 0.7637, 0.967, 0.9045], ["Zr", 0.0876, 0.4225, 0.8117], ["O", 0.9704, 0.8324, 0.9071], ["Zr", 0.5951, 0.5058, 0.8821], ["O", 0.411, 0.4988, 0.902], ["O", 0.8144, 0.5414, 0.8988], ["O", 0.3505, 0.0088, 0.7268], ["O", 0.2643, 0.8936, 0.79], ["O", 0.2239, 0.094, 0.8629], ["O", 0.6638, 0.3372, 0.673], ["Zr", 0.0038, 0.8385, 0.695], ["O", 0.9949, 0.496, 0.9546], ["O", 0.5005, 0.0081, 0.6758], ["O", 0.5126, 0.5234, 0.6707], ["O", 0.9242, 0.6981, 0.7866], ["O", 0.6165, 0.6406, 0.8476], ["Zr", 0.9017, 0.8584, 0.8091], ["O", 0.6302, 0.9916, 0.8433], ["Zr", 0.8355, 0.8723, 0.9325], ["O", 0.7259, 0.7345, 0.7846], ["O", 0.834, 0.2819, 0.9046], ["O", 0.0804, 0.4761, 0.8951], ["Zr", 0.482, 0.6586, 0.9336], ["O", 0.8333, 0.9349, 0.8436], ["Zr", 0.8112, 0.1102, 0.8206], ["Zr", 0.4344, 0.8999, 0.8214], ["O", 0.6527, 0.8038, 0.9593], ["Zr", 0.9655, 0.6494, 0.9315], ["O", 0.8209, 0.9839, 0.7872], ["O", 0.879, 0.3089, 0.8352], ["O", 0.8602, 0.6636, 0.67], ["Zr", 0.7423, 0.5801, 0.7628], ["O", 0.2751, 0.4505, 0.7899], ["Zr", 0.3776, 0.4031, 0.7571], ["O", 0.4002, 0.2951, 0.7195], ["O", 0.0371, 0.5748, 0.8473], ["O", 0.3179, 0.1783, 0.9595], ["Zr", 0.8658, 0.419, 0.8711], ["Zr", 0.2046, 0.2683, 0.86], ["O", 0.1995, 0.2164, 0.7528], ["O", 0.4993, 0.9934, 0.9582], ["O", 0.2446, 0.4741, 0.8489], ["Zr", 0.195, 0.1998, 0.7004], ["O", 0.6538, 0.1556, 0.7259], ["Zr", 0.4399, 0.1375, 0.8776], ["Zr", 0.686, 0.0175, 0.6982], ["O", 0.7187, 0.4045, 0.7881], ["O", 0.9744, 0.0055, 0.9596], ["Zr", 0.7774, 0.2886, 0.7616], ["O", 0.7971, 0.9786, 0.731], ["Zr", 0.6615, 0.8447, 0.8693], ["Zr", 0.5082, 0.2037, 0.7044], ["O", 0.8506, 0.1868, 0.9577], ["Zr", 0.248, 0.0399, 0.7637], ["O", 0.1413, 0.7295, 0.902], ["Zr", 0.6415, 0.83, 0.7605], ["Zr", 0.9825, 0.1106, 0.7563], ["Zr", 0.3239, 0.8262, 0.7051], ["O", 0.142, 0.2574, 0.9036], ["Zr", 0.0209, 0.3393, 0.9288], ["O", 0.8168, 0.1486, 0.6704], ["O", 0.0157, 0.5183, 0.7867], ["O", 0.5901, 0.6367, 0.7374], ["O", 0.6756, 0.4005, 0.7313], ["O", 0.2846, 0.8545, 0.8539], ["O", 0.1778, 0.3408, 0.672], ["O", 0.3353, 0.1626, 0.6727], ["O", 0.9493, 0.2556, 0.7784], ["O", 0.061, 0.9991, 0.7846], ["Zr", 0.2397, 0.6497, 0.87], ["O", 0.5058, 0.8315, 0.7241], ["O", 0.6601, 0.6992, 0.9048], ["O", 0.5324, 0.4866, 0.7893], ["O", 0.0221, 0.8147, 0.8378], ["O", 0.469, 0.117, 0.8317], ["O", 0.4525, 0.7413, 0.8511], ["O", 0.3448, 0.6907, 0.9597], ["O", 0.882, 0.6696, 0.7258], ["O", 0.8452, 0.6925, 0.958], ["O", 0.2555, 0.6616, 0.817], ["O", 0.4629, 0.3038, 0.9013], ["O", 0.172, 0.3512, 0.9585], ["O", 0.9963, 0.4883, 0.6726], ["Zr", 0.4304, 0.5823, 0.8216], ["Zr", 0.1258, 0.8894, 0.8777], ["O", 0.1802, 0.6553, 0.722], ["O", 0.4164, 0.3736, 0.8424], ["O", 0.4067, 0.2172, 0.7789], ["O", 0.6608, 0.3785, 0.8556], ["O", 0.4647, 0.4915, 0.959], ["Zr", 0.5397, 0.3162, 0.8145], ["Zr", 0.8316, 0.4912, 0.6987], ["Zr", 0.674, 0.1633, 0.9359], ["O", 0.6764, 0.1214, 0.7891], ["O", 0.5038, 0.7843, 0.7935], ["O", 0.9217, 0.4075, 0.7268], ["O", 0.2972, 0.995, 0.9073], ["O", 0.3394, 0.6783, 0.674], ["O", 0.0948, 0.9955, 0.726], ["Zr", 0.0924, 0.7053, 0.8083], ["O", 0.3987, 0.755, 0.9053], ["O", 0.0357, 0.2386, 0.7187], ["O", 0.1518, 0.8007, 0.9587], ["Zr", 0.4888, 0.6429, 0.698], ["Zr", 0.3197, 0.3163, 0.9332], ["Zr", 0.3253, 0.8549, 0.933], ["O", 0.5626, 0.0877, 0.8981], ["O", 0.1668, 0.8341, 0.6752], ["O", 0.646, 0.8314, 0.674], ["O", 0.3095, 0.488, 0.7228]]}, "structure_after_r2scan": {"lattice_angstrom": [[9.567, 5.524, 0.0], [-9.567, 5.524, 0.0], [0.0, 0.0, 44.447]], "sites_fractional": [["Ga", 0.0015, 0.4983, 0.6309], ["Ga", 0.1688, 0.8333, 0.6321], ["Ga", 0.0026, 0.0026, 0.6305], ["Ga", 0.1698, 0.3349, 0.6306], ["Ga", 0.3359, 0.6677, 0.6318], ["Ga", 0.3344, 0.1656, 0.6315], ["Ga", 0.5025, 0.5001, 0.6305], ["Ga", 0.6677, 0.8325, 0.6323], ["Ga", 0.502, 0.0013, 0.6329], ["Ga", 0.6666, 0.3321, 0.6309], ["Ga", 0.8354, 0.6651, 0.6292], ["Ga", 0.8351, 0.1666, 0.6301], ["N", 0.1683, 0.6671, 0.6176], ["N", 0.3349, 0.9985, 0.6176], ["N", 0.1697, 0.1681, 0.6166], ["N", 0.3358, 0.5025, 0.6166], ["N", 0.5017, 0.8353, 0.6175], ["N", 0.5006, 0.3325, 0.6168], ["N", 0.67, 0.6684, 0.6166], ["N", 0.8342, 0.9978, 0.6168], ["N", 0.666, 0.1659, 0.6168], ["N", 0.8343, 0.497, 0.6164], ["N", 0.0042, 0.8348, 0.6168], ["N", 0.0022, 0.3331, 0.6165], ["Ga", 0.1672, 0.667, 0.5733], ["Ga", 0.3338, 0.9997, 0.5734], ["Ga", 0.1673, 0.1671, 0.5728], ["Ga", 0.3336, 0.5007, 0.5729], ["Ga", 0.5003, 0.834, 0.5735], ["Ga", 0.5, 0.3332, 0.5729], ["Ga", 0.667, 0.6675, 0.5728], ["Ga", 0.8331, 0.9991, 0.573], ["Ga", 0.6659, 0.1662, 0.573], ["Ga", 0.8333, 0.4991, 0.5726], ["Ga", 0.0011, 0.834, 0.5729], ["Ga", 0.0004, 0.3333, 0.5728], ["N", 0.0, 0.5, 0.5584], ["N", 0.1667, 0.8333, 0.5584], ["N", 0.0, 0.0, 0.5584], ["N", 0.1667, 0.3333, 0.5584], ["N", 0.3333, 0.6667, 0.5584], ["N", 0.3333, 0.1667, 0.5584], ["N", 0.5, 0.5, 0.5584], ["N", 0.6667, 0.8333, 0.5584], ["N", 0.5, 0.0, 0.5584], ["N", 0.6667, 0.3333, 0.5584], ["N", 0.8333, 0.6667, 0.5584], ["N", 0.8333, 0.1667, 0.5584], ["Ga", 0.0, 0.5, 0.5144], ["Ga", 0.1667, 0.8333, 0.5144], ["Ga", 0.0, 0.0, 0.5144], ["Ga", 0.1667, 0.3333, 0.5144], ["Ga", 0.3333, 0.6667, 0.5144], ["Ga", 0.3333, 0.1667, 0.5144], ["Ga", 0.5, 0.5, 0.5144], ["Ga", 0.6667, 0.8333, 0.5144], ["Ga", 0.5, 0.0, 0.5144], ["Ga", 0.6667, 0.3333, 0.5144], ["Ga", 0.8333, 0.6667, 0.5144], ["Ga", 0.8333, 0.1667, 0.5144], ["N", 0.1667, 0.6667, 0.5], ["N", 0.3333, 1.0, 0.5], ["N", 0.1667, 0.1667, 0.5], ["N", 0.3333, 0.5, 0.5], ["N", 0.5, 0.8333, 0.5], ["N", 0.5, 0.3333, 0.5], ["N", 0.6667, 0.6667, 0.5], ["N", 0.8333, 1.0, 0.5], ["N", 0.6667, 0.1667, 0.5], ["N", 0.8333, 0.5, 0.5], ["N", 0.0, 0.8333, 0.5], ["N", 1.0, 0.3333, 0.5], ["Ga", 0.1667, 0.6667, 0.456], ["Ga", 0.3333, 1.0, 0.456], ["Ga", 0.1667, 0.1667, 0.456], ["Ga", 0.3333, 0.5, 0.456], ["Ga", 0.5, 0.8333, 0.456], ["Ga", 0.5, 0.3333, 0.456], ["Ga", 0.6667, 0.6667, 0.456], ["Ga", 0.8333, 1.0, 0.456], ["Ga", 0.6667, 0.1667, 0.456], ["Ga", 0.8333, 0.5, 0.456], ["Ga", 0.0, 0.8333, 0.456], ["Ga", 1.0, 0.3333, 0.456], ["N", 0.0, 0.5, 0.4416], ["N", 0.1667, 0.8333, 0.4416], ["N", 0.0, 0.0, 0.4416], ["N", 0.1667, 0.3333, 0.4416], ["N", 0.3333, 0.6667, 0.4416], ["N", 0.3333, 0.1667, 0.4416], ["N", 0.5, 0.5, 0.4416], ["N", 0.6667, 0.8333, 0.4416], ["N", 0.5, 0.0, 0.4416], ["N", 0.6667, 0.3333, 0.4416], ["N", 0.8333, 0.6667, 0.4416], ["N", 0.8333, 0.1667, 0.4416], ["Ga", 0.0, 0.5, 0.3975], ["Ga", 0.1667, 0.8333, 0.3975], ["Ga", 0.0, 0.0, 0.3975], ["Ga", 0.1667, 0.3333, 0.3975], ["Ga", 0.3333, 0.6667, 0.3975], ["Ga", 0.3333, 0.1667, 0.3975], ["Ga", 0.5, 0.5, 0.3975], ["Ga", 0.6667, 0.8333, 0.3975], ["Ga", 0.5, 0.0, 0.3975], ["Ga", 0.6667, 0.3333, 0.3975], ["Ga", 0.8333, 0.6667, 0.3975], ["Ga", 0.8333, 0.1667, 0.3975], ["N", 0.1667, 0.6667, 0.3831], ["N", 0.3333, 1.0, 0.3831], ["N", 0.1667, 0.1667, 0.3831], ["N", 0.3333, 0.5, 0.3831], ["N", 0.5, 0.8333, 0.3831], ["N", 0.5, 0.3333, 0.3831], ["N", 0.6667, 0.6667, 0.3831], ["N", 0.8333, 1.0, 0.3831], ["N", 0.6667, 0.1667, 0.3831], ["N", 0.8333, 0.5, 0.3831], ["N", 0.0, 0.8333, 0.3831], ["N", 1.0, 0.3333, 0.3831], ["H", 0.3333, 1.0, 0.3602], ["H", 0.1667, 0.1667, 0.3602], ["H", 0.3333, 0.5, 0.3602], ["H", 0.5, 0.8333, 0.3602], ["H", 0.6667, 0.6667, 0.3602], ["H", 0.6667, 0.1667, 0.3602], ["H", 0.8333, 0.5, 0.3602], ["H", 0.0, 0.8333, 0.3602], ["H", 1.0, 0.3333, 0.3602], ["Ga", 0.9985, 0.4994, 0.9981], ["Ga", 0.1624, 0.8307, 0.0002], ["Ga", 0.9996, 0.0031, 0.9999], ["Ga", 0.1671, 0.3359, 0.0005], ["Ga", 0.3313, 0.668, 0.001], ["Ga", 0.3309, 0.1666, 0.0], ["Ga", 0.4962, 0.4983, 0.0007], ["Ga", 0.6638, 0.8318, 0.0009], ["Ga", 0.4993, 0.9991, 0.0011], ["Ga", 0.6647, 0.3324, 0.9985], ["Ga", 0.8322, 0.6698, 0.9999], ["Ga", 0.8362, 0.1676, 1.0], ["N", 0.1626, 0.6641, 0.0145], ["N", 0.3309, 0.9988, 0.0138], ["N", 0.1651, 0.1687, 0.0148], ["N", 0.332, 0.5019, 0.0152], ["N", 0.4993, 0.8338, 0.0153], ["N", 0.5, 0.3333, 0.0141], ["N", 0.6644, 0.6645, 0.0145], ["N", 0.8302, 0.9995, 0.0146], ["N", 0.6673, 0.1667, 0.014], ["N", 0.8324, 0.5008, 0.0129], ["N", 0.9995, 0.8356, 0.0145], ["N", 0.9999, 0.3356, 0.0141], ["Ga", 0.1657, 0.6658, 0.0582], ["Ga", 0.3328, 0.9998, 0.0581], ["Ga", 0.1663, 0.1669, 0.0583], ["Ga", 0.3331, 0.5002, 0.0586], ["Ga", 0.5001, 0.8335, 0.0587], ["Ga", 0.5004, 0.3334, 0.0581], ["Ga", 0.6665, 0.6662, 0.0584], ["Ga", 0.8329, 0.0001, 0.0583], ["Ga", 0.6671, 0.1669, 0.058], ["Ga", 0.8334, 0.5, 0.0575], ["Ga", 0.0, 0.8338, 0.0583], ["Ga", 0.0002, 0.3341, 0.0581], ["N", 0.0, 0.5, 0.0728], ["N", 0.1667, 0.8333, 0.0728], ["N", 0.0, 0.0, 0.0728], ["N", 0.1667, 0.3333, 0.0728], ["N", 0.3333, 0.6667, 0.0728], ["N", 0.3333, 0.1667, 0.0728], ["N", 0.5, 0.5, 0.0728], ["N", 0.6667, 0.8333, 0.0728], ["N", 0.5, 0.0, 0.0728], ["N", 0.6667, 0.3333, 0.0728], ["N", 0.8333, 0.6667, 0.0728], ["N", 0.8333, 0.1667, 0.0728], ["Ga", 0.0, 0.5, 0.1169], ["Ga", 0.1667, 0.8333, 0.1169], ["Ga", 0.0, 0.0, 0.1169], ["Ga", 0.1667, 0.3333, 0.1169], ["Ga", 0.3333, 0.6667, 0.1169], ["Ga", 0.3333, 0.1667, 0.1169], ["Ga", 0.5, 0.5, 0.1169], ["Ga", 0.6667, 0.8333, 0.1169], ["Ga", 0.5, 0.0, 0.1169], ["Ga", 0.6667, 0.3333, 0.1169], ["Ga", 0.8333, 0.6667, 0.1169], ["Ga", 0.8333, 0.1667, 0.1169], ["N", 0.1667, 0.6667, 0.1313], ["N", 0.3333, 1.0, 0.1313], ["N", 0.1667, 0.1667, 0.1313], ["N", 0.3333, 0.5, 0.1313], ["N", 0.5, 0.8333, 0.1313], ["N", 0.5, 0.3333, 0.1313], ["N", 0.6667, 0.6667, 0.1313], ["N", 0.8333, 1.0, 0.1313], ["N", 0.6667, 0.1667, 0.1313], ["N", 0.8333, 0.5, 0.1313], ["N", 0.0, 0.8333, 0.1313], ["N", 1.0, 0.3333, 0.1313], ["Ga", 0.1667, 0.6667, 0.1753], ["Ga", 0.3333, 1.0, 0.1753], ["Ga", 0.1667, 0.1667, 0.1753], ["Ga", 0.3333, 0.5, 0.1753], ["Ga", 0.5, 0.8333, 0.1753], ["Ga", 0.5, 0.3333, 0.1753], ["Ga", 0.6667, 0.6667, 0.1753], ["Ga", 0.8333, 1.0, 0.1753], ["Ga", 0.6667, 0.1667, 0.1753], ["Ga", 0.8333, 0.5, 0.1753], ["Ga", 0.0, 0.8333, 0.1753], ["Ga", 1.0, 0.3333, 0.1753], ["N", 0.0, 0.5, 0.1897], ["N", 0.1667, 0.8333, 0.1897], ["N", 0.0, 0.0, 0.1897], ["N", 0.1667, 0.3333, 0.1897], ["N", 0.3333, 0.6667, 0.1897], ["N", 0.3333, 0.1667, 0.1897], ["N", 0.5, 0.5, 0.1897], ["N", 0.6667, 0.8333, 0.1897], ["N", 0.5, 0.0, 0.1897], ["N", 0.6667, 0.3333, 0.1897], ["N", 0.8333, 0.6667, 0.1897], ["N", 0.8333, 0.1667, 0.1897], ["Ga", 0.0, 0.5, 0.2337], ["Ga", 0.1667, 0.8333, 0.2337], ["Ga", 0.0, 0.0, 0.2337], ["Ga", 0.1667, 0.3333, 0.2337], ["Ga", 0.3333, 0.6667, 0.2337], ["Ga", 0.3333, 0.1667, 0.2337], ["Ga", 0.5, 0.5, 0.2337], ["Ga", 0.6667, 0.8333, 0.2337], ["Ga", 0.5, 0.0, 0.2337], ["Ga", 0.6667, 0.3333, 0.2337], ["Ga", 0.8333, 0.6667, 0.2337], ["Ga", 0.8333, 0.1667, 0.2337], ["N", 0.1667, 0.6667, 0.2481], ["N", 0.3333, 1.0, 0.2481], ["N", 0.1667, 0.1667, 0.2481], ["N", 0.3333, 0.5, 0.2481], ["N", 0.5, 0.8333, 0.2481], ["N", 0.5, 0.3333, 0.2481], ["N", 0.6667, 0.6667, 0.2481], ["N", 0.8333, 1.0, 0.2481], ["N", 0.6667, 0.1667, 0.2481], ["N", 0.8333, 0.5, 0.2481], ["N", 0.0, 0.8333, 0.2481], ["N", 1.0, 0.3333, 0.2481], ["H", 0.3333, 1.0, 0.2711], ["H", 0.1667, 0.1667, 0.2711], ["H", 0.3333, 0.5, 0.2711], ["H", 0.5, 0.8333, 0.2711], ["H", 0.6667, 0.6667, 0.2711], ["H", 0.6667, 0.1667, 0.2711], ["H", 0.8333, 0.5, 0.2711], ["H", 0.0, 0.8333, 0.2711], ["H", 1.0, 0.3333, 0.2711], ["O", 0.0228, 0.0036, 0.6721], ["O", 0.053, 0.2161, 0.8304], ["Zr", 0.1094, 0.4468, 0.7058], ["O", 0.6594, 0.3076, 0.9576], ["O", 0.7632, 0.967, 0.9047], ["Zr", 0.0891, 0.4238, 0.8112], ["O", 0.971, 0.8327, 0.9073], ["Zr", 0.595, 0.5077, 0.8824], ["O", 0.4108, 0.5009, 0.9024], ["O", 0.8152, 0.5416, 0.8992], ["O", 0.3548, 0.0052, 0.7276], ["O", 0.2643, 0.8953, 0.7904], ["O", 0.2254, 0.0978, 0.8641], ["O", 0.6657, 0.3351, 0.6732], ["Zr", 0.0046, 0.8374, 0.6952], ["O", 0.9943, 0.497, 0.9551], ["O", 0.5016, 0.0066, 0.6759], ["O", 0.5121, 0.519, 0.671], ["O", 0.9218, 0.6965, 0.7876], ["O", 0.6146, 0.6436, 0.8479], ["Zr", 0.9011, 0.8596, 0.8091], ["O", 0.6302, 0.994, 0.8434], ["Zr", 0.8358, 0.8721, 0.9325], ["O", 0.7267, 0.7356, 0.7843], ["O", 0.8322, 0.2818, 0.9047], ["O", 0.0766, 0.4787, 0.8955], ["Zr", 0.4824, 0.6608, 0.9337], ["O", 0.8319, 0.9363, 0.8436], ["Zr", 0.8116, 0.1119, 0.8206], ["Zr", 0.4338, 0.9022, 0.8217], ["O", 0.6537, 0.8052, 0.9594], ["Zr", 0.9671, 0.6498, 0.9316], ["O", 0.8207, 0.985, 0.7872], ["O", 0.8818, 0.3102, 0.8358], ["O", 0.861, 0.6628, 0.6701], ["Zr", 0.7428, 0.5797, 0.7633], ["O", 0.2766, 0.4502, 0.7901], ["Zr", 0.3796, 0.4015, 0.7576], ["O", 0.4012, 0.2869, 0.7209], ["O", 0.0367, 0.5794, 0.8476], ["O", 0.3187, 0.1819, 0.9597], ["Zr", 0.8671, 0.4207, 0.8712], ["Zr", 0.2043, 0.2701, 0.8599], ["O", 0.1985, 0.2163, 0.7532], ["O", 0.4997, 0.9952, 0.9587], ["O", 0.243, 0.4754, 0.8492], ["Zr", 0.1983, 0.2005, 0.7008], ["O", 0.6568, 0.1536, 0.7258], ["Zr", 0.4405, 0.1415, 0.8782], ["Zr", 0.688, 0.0154, 0.6981], ["O", 0.718, 0.4043, 0.7885], ["O", 0.9743, 0.0037, 0.9597], ["Zr", 0.7788, 0.2906, 0.7615], ["O", 0.797, 0.9756, 0.7309], ["Zr", 0.6601, 0.8468, 0.8692], ["Zr", 0.51, 0.1998, 0.7044], ["O", 0.8498, 0.187, 0.9579], ["Zr", 0.2498, 0.0415, 0.7635], ["O", 0.1432, 0.7324, 0.9023], ["Zr", 0.6403, 0.8288, 0.7606], ["Zr", 0.9821, 0.1107, 0.7563], ["Zr", 0.3253, 0.8237, 0.7053], ["O", 0.1422, 0.2617, 0.9035], ["Zr", 0.0195, 0.3394, 0.9287], ["O", 0.8179, 0.1473, 0.6704], ["O", 0.0134, 0.5179, 0.787], ["O", 0.5876, 0.6332, 0.7377], ["O", 0.679, 0.3984, 0.7316], ["O", 0.2823, 0.8541, 0.8537], ["O", 0.1777, 0.3379, 0.6719], ["O", 0.3366, 0.1627, 0.6729], ["O", 0.9493, 0.2556, 0.7785], ["O", 0.0591, 0.9966, 0.7836], ["Zr", 0.2383, 0.6509, 0.87], ["O", 0.507, 0.829, 0.7239], ["O", 0.6601, 0.7001, 0.905], ["O", 0.5347, 0.4883, 0.7897], ["O", 0.0244, 0.8201, 0.8376], ["O", 0.4687, 0.1181, 0.8325], ["O", 0.4501, 0.7433, 0.8512], ["O", 0.3468, 0.6934, 0.96], ["O", 0.8828, 0.6686, 0.726], ["O", 0.8463, 0.6918, 0.9582], ["O", 0.2539, 0.6601, 0.8167], ["O", 0.4658, 0.3077, 0.9022], ["O", 0.1703, 0.352, 0.9586], ["O", 0.9969, 0.4881, 0.6726], ["Zr", 0.4292, 0.5853, 0.8216], ["Zr", 0.1266, 0.8913, 0.8779], ["O", 0.1853, 0.6522, 0.7226], ["O", 0.4171, 0.3759, 0.8429], ["O", 0.404, 0.2182, 0.7803], ["O", 0.6586, 0.3773, 0.8564], ["O", 0.4634, 0.4933, 0.9593], ["Zr", 0.5403, 0.318, 0.8151], ["Zr", 0.8327, 0.4906, 0.6987], ["Zr", 0.6737, 0.1639, 0.9359], ["O", 0.677, 0.1247, 0.7892], ["O", 0.505, 0.7854, 0.794], ["O", 0.9237, 0.4072, 0.7265], ["O", 0.2962, 0.9974, 0.9077], ["O", 0.3395, 0.6741, 0.6741], ["O", 0.1019, 0.9962, 0.7255], ["Zr", 0.0923, 0.7066, 0.8086], ["O", 0.3974, 0.755, 0.9053], ["O", 0.0359, 0.2369, 0.7187], ["O", 0.1544, 0.8031, 0.9587], ["Zr", 0.4891, 0.6395, 0.698], ["Zr", 0.3193, 0.3184, 0.9333], ["Zr", 0.3274, 0.8588, 0.9327], ["O", 0.5567, 0.0834, 0.899], ["O", 0.1678, 0.8319, 0.6756], ["O", 0.6468, 0.8282, 0.674], ["O", 0.3094, 0.4796, 0.7222]]}, "definitions": "The barrier for holes is the channel's valence edge less the insulator's, and that for electrons is the insulator's conduction edge less the channel's. By our own rule, the glass's valence edge passes over one filled level for every 20 anions, which in oxides usually puts it 0.2 to 0.7 eV under the highest, and with nitrogen can put it further. Its conduction edge passes over up to as many empty levels that are spread over fewer than ten atoms.", "run_times": ["r²SCAN and HSE06 on the channel's crystal (4 atoms): 11 s on 16 vCPUs (Intel Xeon).", "melt, quench and vibrations of the glass with PET-MAD, 6 runs (99 atoms): 888 to 1,535 s each on 4 vCPUs (AMD EPYC, Intel Xeon).", "r²SCAN relaxation of the glass in the DFT code, 6 runs (99 atoms): 70 to 394 s each on 16 vCPUs (AMD EPYC, Intel Xeon).", "levels of the glass in the DFT code, once with HSE06 and twice with dielectric-dependent PBE0, 6 runs (99 atoms): 195 to 486 s each on 16 vCPUs (AMD EPYC, Intel Xeon).", "melt and quench of the insulator on the channel with PET-MAD, 10 runs (282 atoms): 648 to 3,246 s each on 16 vCPUs (AMD EPYC, Intel Xeon).", "r²SCAN relaxation of the stack in the DFT code, 10 runs (372 atoms): 278 to 646 s each on 16 vCPUs (AMD EPYC, Intel Xeon)."]}